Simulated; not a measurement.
{"formula": "Li2AgF6", "space_group": "P4_2/mnm", "property": "band gap", "method": {"name": "HSE06, without phonons or spin–orbit coupling", "program": "dft", "known_error": "We have no test on such magnets, and in our tests on 44 magnetic insulators of 3d metals HSE06 missed the measured gap by 0.7 eV on average."}, "notes": ["Whether the gap is direct is judged in the zone of the magnetic cell, which is twice as large as the crystal's primitive cell and folds its bands.", "The remaining notes are on the crystal's structure and ground state.", "r²SCAN can choose the wrong magnetic order, or give one to a crystal that really has none."], "values": {"band_gap_eV": 2.11, "gap_type": "direct", "least_direct_gap_eV": 2.11, "sizes_of_the_largest_moments_within_atomic_spheres_μB": {"Ag": 0.4, "F": 0.21}}, "structure": {"cell": {"a": 4.749, "c": 8.928}, "sites": [["Li", "4e", 0, 0, 0.3418], ["Ag", "2a", 0, 0, 0], ["F", "4f", 0.3101, 0.3101, 0], ["F", "8j", 0.3105, 0.3105, 0.337]], "relaxed_in": "r²SCAN", "starting_structure": "a calculated one from the Materials Project"}, "ground_state": {"method": "r²SCAN", "program": "dft", "energy_above_hull_meV_per_atom": 0, "band_gap_eV": 0.67, "magnetic_order": "antiferromagnetic"}, "run_times": {"this_property": ["HSE06 single point with band energies (36 atoms, 45 k-points, bands at 11 k-points, spin-polarised): 2.1 min on 32 vCPUs (AMD EPYC)."]}}